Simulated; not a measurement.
{"material": "Fm-3m CoSi₂(111) on P-62m Pd₂Si(0001)", "family": "joints between two conductors", "design": {"substrate": "Pd2Si", "film": "CoSi2", "fit": 1}, "method": "One abrupt interface between two stoichiometric slabs in vacuum, at 0 K, with the film strained to the substrate. Indices are on the axes of each space group's standard setting. Each crystal was relaxed beforehand in r²SCAN+rVV10 in VASP. The learned potential PET-MAD ranked its faces and endings, and with D3 chose the arrangement, and but for magnetic metals and some other magnets set the film's thinning and inner displacements and each slab's far face, which DFT holds as they are. r²SCAN+rVV10 in our DFT code (PAW, 480 eV, dipole correction) relaxed up to 6 Å on each side of the interface, and the same atoms of each slab alone, for up to three pairs of endings. The values are those of the pair with the highest work of separation less the cost of its two cuts, which is the potential's less what the bare slabs gain in DFT.", "check_against_measurements": {"summary": "The works were compared with published values for 30 pairs. The 6 pairs of solid elements, whose values rest on estimated surface energies, were 0.27 J/m² off (root mean square), but the 24 of a metal on a carbide, nitride or boride, mostly measured as liquid drops and then raised by 28% (the median by which the solid metals' calculated surface energies exceed their liquids' measured surface tensions), were 1.3 J/m² too high on average, and their differences hardly beat predicting none (1.15 against 1.26 J/m²). The work functions of 41 faces, nearly all of elements, were 0.31 eV off, and 0.11 eV too low on average. Works between other compounds, and the distance, are unchecked. About a fifth of the library was added after this comparison: most of its magnets, ordered alloys and semimetals, every crystal of over 24 atoms, and those with Pr, Nd or a noble gas.", "properties": {"work of separation": {"bar": "missed, with an error in a change of 1.18 J/m², against a bar of 0.45 and 1.44 for predicting no change", "least_change_taken_as_resolved": "1.45 J/m²"}, "contact potential": {"bar": "missed, with an error in a change of 0.41 eV, against a bar of 0.30 and 0.82 for predicting no change", "least_change_taken_as_resolved": "0.45 eV"}}}, "warnings": ["Nothing tests how far the two crystals would react in time, or whether this interface could be grown. Other faces, endings or oxygen contents can give very different values."], "substrate": {"formula": "Pd2Si", "space_group": "P-62m", "lattice_lengths_A": [6.466, 6.466, 3.492], "face": "(0001)", "cells_in_the_ending": 1, "outer_planes_before_relaxing": "Pd₃Si₂, Pd₃Si at 1.7 Å", "on_the_relaxed_bare_face": "each element's outermost atom lies at a depth of 0.0 Å for Pd and 0.3 Å for Si", "bare_work_function_eV": 4.53}, "film": {"formula": "CoSi2", "space_group": "Fm-3m", "lattice_lengths_A": [5.308, 5.308, 5.308], "face": "(111)", "cells_in_the_ending": 1, "outer_planes_before_relaxing": "Si, Co at 0.8 Å, Si at 1.5 Å", "on_the_relaxed_bare_face": "each element's outermost atom lies at a depth of 0.0 Å for Si and 0.7 Å for Co", "note": "The lattice lengths are the unstrained crystal's, and the bare levels the strained film's.", "bare_work_function_eV": 5.23}, "fit": "3 cells of CoSi₂(111) on 1 of Pd₂Si(0001), with [1-21] along [11-20], in 36.2 Å² and 72 atoms; the film is strained by −0.5% and −0.5% in the plane and +0.5% along its normal", "values": {"work_of_separation_J_per_m2": 2.93, "shortest_distance_across_A": 2.41, "contact_potential_eV": 0.7}, "standard_errors": {"work_of_separation_J_per_m2": 0.02, "contact_potential_eV": 0.07, "shortest_distance_across_A": 0.08}, "definitions": {"work_of_separation_J_per_m2": "The energy to part the interface into two relaxed slabs, with the film still strained.", "shortest_distance_across_A": "The shortest distance between an atom of the substrate and one of the film.", "contact_potential_eV": "The film's work function less the substrate's, on the bare faces that join.", "standard_errors": "Rough allowances for tied endings, a field in a slab, charge in r²SCAN's bands or a semimetal's gap on the k-mesh. They aren't statistical, and leave out the method's own error."}, "search": ["the learned potential PET-MAD, with D3's dispersion, relaxed 32 placings of 2 pairs of endings, and has a work of separation of 3.10 J/m² for this one", "Pd₂Si ends, before relaxing and in one cell of its face, in Pd₃Si₂, Pd₃Si at 1.7 Å", "CoSi₂ ends, before relaxing and in one cell of its face, in Si, Co at 0.8 Å, Si at 1.5 Å"], "other_endings": ["in the same DFT with Pd₂Si ending in Pd₃Si, Pd₃Si₂ at 1.7 Å, which ranks 0.03 J/m² behind: contact potential +0.57 eV and work of separation 2.89 J/m², with a bare work function of 4.66 eV for Pd₂Si and Co–Si nearest across (its joined cell's furthest atom, of Si, moved 0.18 Å)", "another pair of endings ties with the first, in this ranking or in the potential's alone, so its values could have come first"], "bonding": "shortest distance across 2.41 Å (Si–Si, the film's atom first); contacts within 1.17 times their covalent radii and 0.7 Å of both atoms' shortest: Si–Si 5.5 per nm² at 2.41 Å, Si–Pd 13.8 per nm² at 2.46–2.85 Å, Co–Pd 8.3 per nm² at 2.62–2.75 Å", "structure": {"cell_A": [[6.466, 0.0, 0.0], [-3.233, 5.599, 0.0], [0.0, 0.0, 38.4]], "symbols": "Pd Pd Pd Si Pd Pd Pd Si Si Pd Pd Pd Si Pd Pd Pd Si Si Pd Pd Pd Si Pd Pd Pd Si Si Pd Pd Pd Si Pd Pd Pd Si Si Si Co Si Si Co Si Si Co Si Si Co Si Si Co Si Si Co Si Si Co Si Si Co Si Si Co Si Si Co Si Si Co Si Si Co Si", "substrate_atoms": 36, "positions_from_the_learned_potential_A": [[5.23, 2.13, 7.05], [2.46, 0.0, 7.05], [2.0, 3.47, 7.05], [-0.0, 0.0, 6.92], [-2.37, 4.1, 8.7], [4.74, 0.0, 8.7], [0.86, 1.5, 8.7], [0.0, 3.73, 8.51], [3.23, 1.87, 8.5], [5.19, 2.21, 10.43], [2.55, 0.0, 10.43], [1.95, 3.39, 10.43], [-3.23, 5.6, 10.41], [4.09, 4.12, 12.14], [4.75, 0.0, 12.14], [0.86, 1.48, 12.14], [-0.0, 3.73, 12.14], [3.23, 1.87, 12.14], [-1.27, 2.2, 13.88], [2.54, 0.0, 13.88], [1.96, 3.4, 13.88], [0.0, 0.0, 13.88], [4.08, 4.12, 15.63], [4.76, 0.0, 15.6], [0.85, 1.48, 15.63], [-0.0, 3.73, 15.54], [3.23, 1.87, 15.54], [5.15, 2.18, 17.35], [-0.67, 5.6, 17.34], [1.92, 3.43, 17.35], [3.2, 5.6, 17.38], [4.04, 4.11, 19.11], [4.76, 0.0, 19.2], [0.81, 1.49, 19.1], [-0.1, 3.77, 18.89], [3.13, 1.84, 18.88], [3.06, 0.0, 31.48], [5.21, 0.0, 30.85], [0.91, 3.74, 30.06], [5.22, 0.0, 28.55], [0.9, 3.74, 27.77], [3.06, 0.0, 26.99], [0.91, 3.75, 25.47], [3.04, 0.01, 24.68], [5.22, 0.0, 23.98], [3.02, 0.01, 22.42], [5.23, 0.01, 21.78], [0.94, 3.79, 21.03], [-0.17, 1.87, 31.48], [1.98, 1.87, 30.85], [0.91, 0.0, 30.06], [1.98, 1.87, 28.55], [0.9, 0.0, 27.77], [-0.17, 1.87, 26.99], [0.9, 0.01, 25.47], [-0.16, 1.89, 24.69], [1.98, 1.87, 23.89], [-0.16, 1.9, 22.43], [1.97, 1.88, 21.56], [0.86, 0.01, 21.03], [3.06, 3.73, 31.48], [-1.25, 3.74, 30.85], [4.14, 1.87, 30.06], [-1.25, 3.74, 28.55], [4.14, 1.87, 27.77], [3.06, 3.74, 26.99], [4.14, 1.86, 25.47], [3.07, 3.72, 24.7], [-1.25, 3.74, 23.9], [3.08, 3.72, 22.43], [-1.26, 3.73, 21.56], [4.17, 1.82, 21.03]], "relaxed_positions_A": [[5.23, 2.13, 7.05], [2.46, 0.0, 7.05], [2.0, 3.47, 7.05], [-0.0, 0.0, 6.92], [-2.37, 4.1, 8.7], [4.74, 0.0, 8.7], [0.86, 1.5, 8.7], [0.0, 3.73, 8.51], [3.23, 1.87, 8.5], [5.19, 2.21, 10.43], [2.55, 0.0, 10.43], [1.95, 3.39, 10.43], [-3.23, 5.6, 10.41], [4.09, 4.12, 12.14], [4.75, 0.0, 12.14], [0.86, 1.48, 12.14], [0.0, 3.73, 12.14], [3.23, 1.87, 12.14], [-1.27, 2.2, 13.88], [2.54, 0.0, 13.88], [1.96, 3.4, 13.88], [0.0, 0.0, 13.88], [4.11, 4.12, 15.63], [4.78, 0.0, 15.61], [0.88, 1.48, 15.63], [0.02, 3.73, 15.53], [3.25, 1.87, 15.52], [5.23, 2.17, 17.36], [-0.66, 5.6, 17.36], [2.0, 3.43, 17.36], [3.25, 5.6, 17.43], [4.14, 4.11, 19.17], [4.79, 0.0, 19.25], [0.91, 1.49, 19.17], [0.02, 3.74, 18.81], [3.25, 1.86, 18.81], [2.74, -0.0, 31.67], [4.89, -0.0, 31.05], [0.58, 3.73, 30.25], [4.89, 0.0, 28.74], [0.58, 3.73, 27.96], [2.74, 0.0, 27.18], [0.58, 3.73, 25.66], [2.72, -0.01, 24.88], [4.88, -0.01, 24.13], [2.69, -0.01, 22.6], [4.86, -0.01, 21.87], [0.58, 3.73, 21.15], [-0.49, 1.86, 31.67], [1.66, 1.87, 31.05], [0.58, -0.0, 30.25], [1.66, 1.87, 28.74], [0.58, -0.0, 27.96], [-0.49, 1.87, 27.18], [0.57, -0.01, 25.65], [-0.5, 1.87, 24.88], [1.65, 1.86, 24.1], [-0.51, 1.87, 22.6], [1.63, 1.85, 21.8], [0.51, -0.01, 21.09], [2.74, 3.73, 31.67], [-1.57, 3.73, 31.05], [3.82, 1.87, 30.25], [-1.57, 3.73, 28.74], [3.81, 1.86, 27.96], [2.74, 3.73, 27.18], [3.81, 1.86, 25.66], [2.73, 3.72, 24.88], [-1.58, 3.73, 24.1], [2.72, 3.72, 22.6], [-1.6, 3.74, 21.8], [3.81, 1.86, 21.15]], "largest_force_eV_per_A": 0.023}, "run_times": ["structure search with the learned potential PET-MAD and D3 (72 atoms): 206 s on 16 vCPUs (AMD EPYC).", "r²SCAN+rVV10 relaxation of a slab in our DFT code, 5 runs (36 to 72 atoms): 37 to 251 s each on 16 vCPUs (AMD EPYC).", "r²SCAN+rVV10 single point of a slab in our DFT code, 5 runs (36 to 72 atoms): 13 to 209 s each on 16 vCPUs (AMD EPYC, Intel Xeon)."]}